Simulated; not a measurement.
{"formula": "HfW2Mn9", "space_group": "R-3m", "property": "Bader charges", "method": {"name": "r²SCAN, with Bader's analysis of the density", "program": "our DFT code", "known_error": "In our tests on over 100 crystals, our DFT code's and VASP's mean charges of an element differed by 0.01 e in the median, and by about 0.3 e at most, in perchlorates, where our DFT code's match a calculation with all the electrons."}, "notes": ["Sites are numbered by element in the order of the structure's list, and are given only where an element's atoms differ by 0.05 e or more.", "A range is over the atoms of one site, which the magnetic order or its distortion makes unlike.", "A Bader charge is not an oxidation state: in a salt it's usually smaller, and in an alloy it also counts how the atoms share the space.", "Our own script averages the atoms' charges, and gives any maximum of the density on a bond between two like atoms of a non-metal or metalloid to those atoms.", "Electrons between the atoms, as in an electride, count as an atom's unless the density has a maximum there.", "The values leave out spin–orbit coupling.", "The remaining notes are on the crystal's structure and ground state.", "r²SCAN can give a metal moments that are too large, or that the real one lacks, and can choose the wrong order.", "r²SCAN's large moments on Mn made several metals' volumes over 5% too large in our tests."], "caution": "The crystal's structure or ground state is in some doubt; see the notes after the results.", "structure": {"cell": {"a": 4.898, "c": 23.813}, "sites": [["Hf", "3a", 0, 0, 0], ["W", "6c", 0, 0, 0.1434], ["Mn", "3b", 0, 0, 0.5], ["Mn", "6c", 0, 0, 0.3373], ["Mn", "18h", 0.1614, 0.8386, 0.2464]], "relaxed_in": "r²SCAN", "starting_structure": "a calculated one from the Alexandria database"}, "values": {"mean_charges_e": {"Hf": 1.51, "W": 0.0, "Mn": -0.17}, "charges_of_unlike_sites_e": {"Mn1": -0.12, "Mn2": -0.35, "Mn3": {"from": -0.14, "to": -0.06}}, "mean_basin_volumes_Å3": {"Hf": 14.6, "W": 18.1, "Mn": 12.7}}, "ground_state": {"method": "r²SCAN", "program": "our DFT code", "energy_above_hull_meV_per_atom": 168, "magnetic_order": "antiferromagnetic", "kind_of_order_is_decided_in_this_method": false}, "notes_on_the_results": {"notes": ["The remaining notes are on the crystal's structure and ground state.", "The magnetic order is undecided, since the lowest states are too close to rank with confidence.", "In its magnetic order, a distortion strains the crystal by up to 0.9% and shifts atoms by up to 0.07 Å, which is averaged out in the structure that is given."]}, "run_times": {"this_property": ["Our DFT code, r²SCAN single point with Bader charges (24 atoms, 270 k-points, spin-polarised): 2.0 min on 16 vCPUs (AMD EPYC)."]}}